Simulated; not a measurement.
{"formula": "Sr3Mg", "space_group": "P4/mmm", "property": "Bader charges", "method": {"name": "r²SCAN, with Bader's analysis of the density", "program": "our DFT code", "known_error": "In our tests on over 100 crystals, our DFT code's and VASP's mean charges of an element differed by 0.01 e in the median, and by about 0.3 e at most, in perchlorates, where our DFT code's match a calculation with all the electrons."}, "notes": ["Sites are numbered by element in the order of the structure's list, and are given only where an element's atoms differ by 0.05 e or more.", "A Bader charge is not an oxidation state: in a salt it's usually smaller, and in an alloy it also counts how the atoms share the space.", "Our own script averages the atoms' charges, and gives any maximum of the density on a bond between two like atoms of a non-metal or metalloid to those atoms.", "Electrons between the atoms, as in an electride, count as an atom's unless the density has a maximum there."], "values": {"mean_charges_e": {"Sr": 0.57, "Mg": -1.71}, "charges_of_unlike_sites_e": {"Sr1": -0.11, "Sr2": 0.91}, "mean_basin_volumes_Å3": {"Sr": 42.1, "Mg": 61.5}}, "structure": {"cell": {"a": 4.234, "c": 10.473}, "sites": [["Sr", "1a", 0, 0, 0], ["Sr", "2h", 0.5, 0.5, 0.3027], ["Mg", "1b", 0, 0, 0.5]], "relaxed_in": "r²SCAN", "starting_structure": "a calculated one from the Alexandria database"}, "ground_state": {"method": "r²SCAN", "program": "our DFT code", "energy_above_hull_meV_per_atom": 27, "magnetic_order": "none"}, "run_times": {"this_property": ["Our DFT code, r²SCAN single point with Bader charges (4 atoms, 1,152 k-points): 13 s on 4 vCPUs (AMD EPYC)."]}}